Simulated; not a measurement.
{"formula": "BaSrAuAs", "space_group": "F-43m", "property": "Mössbauer parameters", "of": {"nucleus": "197Au"}, "method": {"name": "r²SCAN+rVV10", "program": "dft", "known_error": "In our tests on ten salts, and no alloy, its splittings missed the measured ones by 0.4 mm/s on average, and by as much where they were small."}, "notes": ["The parameters are for atoms at rest. They are calculated with harder PAW data than usual. Velocities are for the γ ray of 77.3 keV.", "The line was fitted to shifts from −1.47 to +2.45 mm/s, so one outside that range may be further off.", "The values leave out spin–orbit coupling."], "caution": "The crystal's structure or ground state is in some doubt; see the notes after the results.", "structure": {"cell": {"a": 7.752}, "sites": [["Ba", "4a", 0, 0, 0], ["Sr", "4b", 0.5, 0.5, 0.5], ["Au", "4c", 0.25, 0.25, 0.25], ["As", "4d", 0.75, 0.75, 0.75]], "relaxed_in": "r²SCAN+rVV10", "starting_structure": "a calculated one from the Alexandria database"}, "values": {"sites": {"Au": {"isomer_shift_mm_per_s": null, "quadrupole_splitting_mm_per_s": 0}}}, "ground_state": {"method": "r²SCAN+rVV10", "program": "dft", "energy_above_hull_meV_per_atom": 44, "magnetic_order": "none"}, "notes_on_the_results": {"notes": ["At Au the isomer shift comes out as +8.67 mm/s.", "By Löwdin's projections, Au's d orbitals hold 9.75 electrons. These counts move charge from anions to cations, so they compare only between sites with like neighbours, and to about 0.03 electron.", "The isomer shift is against a source in Pt, from the density at the nucleus by a straight line that is fitted to the measured shifts of 12 sites. It misses those by nearly a fifth of their range, so the shift isn't given as a value.", "The remaining notes are on the crystal's structure and ground state.", "At its size, the gap in r²SCAN+rVV10 is typically 20 to 40% too narrow, by our tests, and can be under half the real one."]}, "run_times": {"this_property": ["r²SCAN+rVV10 single point with electric field gradients (4 atoms, 7×7×7 k-mesh, 800 eV cutoff): 22 s on 4 vCPUs (AMD EPYC).", "r²SCAN+rVV10 single point (4 atoms, 7×7×7 k-mesh): 9 s on 4 vCPUs (AMD EPYC).", "Together these used 2.1 vCPU-minutes."]}}